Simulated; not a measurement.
{"formula": "CoPtSe4", "space_group": "C2/m", "property": "Bader charges", "method": {"name": "r²SCAN+rVV10, with Bader's analysis of the density", "program": "our DFT code", "known_error": "In our tests on over 100 crystals, our DFT code's and VASP's mean charges of an element differed by 0.01 e in the median, and by about 0.3 e at most, in perchlorates, where our DFT code's match a calculation with all the electrons."}, "notes": ["Sites are numbered by element in the order of the structure's list, and are given only where an element's atoms differ by 0.05 e or more.", "A Bader charge is not an oxidation state: in a salt it's usually smaller, and in an alloy it also counts how the atoms share the space.", "Our own script averages the atoms' charges, and gives any maximum of the density on a bond between two like atoms of a non-metal or metalloid to those atoms.", "Electrons between the atoms, as in an electride, count as an atom's unless the density has a maximum there.", "The values leave out spin–orbit coupling."], "values": {"mean_charges_e": {"Co": 0.55, "Pt": 0.13, "Se": -0.17}, "charges_of_unlike_sites_e": {"Se1": -0.13, "Se2": -0.22}, "mean_basin_volumes_Å3": {"Co": 10.4, "Pt": 17.7, "Se": 21.6}}, "structure": {"cell": {"a": 11.855, "b": 3.623, "c": 6.297, "beta": 121.98}, "sites": [["Co", "2a", 0, 0, 0], ["Pt", "2d", 0, 0.5, 0.5], ["Se", "4i", 0.1257, 0, 0.4428], ["Se", "4i", 0.3777, 0, 0.0315]], "relaxed_in": "r²SCAN+rVV10", "starting_structure": "a calculated one from the Alexandria database"}, "ground_state": {"method": "r²SCAN+rVV10", "program": "our DFT code", "energy_above_hull_meV_per_atom": 27, "magnetic_order": "none"}, "run_times": {"this_property": ["Our DFT code, r²SCAN+rVV10 single point with Bader charges (6 atoms, 864 k-points): 14 s on 16 vCPUs (AMD EPYC)."]}}